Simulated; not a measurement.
{"formula": "La3Ni", "space_group": "Pnma", "property": "pair of antisites", "of": {"defect": "La and Ni on each other's sites", "charge": 0}, "method": {"name": "r²SCAN supercell, relaxed in a fixed cell", "program": "dft", "known_error": "It wasn't checked against measurement; in our tests larger cells changed it by up to 0.52 eV, and may change it by more where the two atoms aren't neighbours or leave their sites."}, "notes": ["Two nearby atoms of unlike elements, from among La and Ni, were exchanged in a ferromagnetic supercell of 48 atoms that repeats every 9.8 Å, and all atoms were relaxed in the fixed cell.", "An element's sites are numbered in the order in which the structure lists them."], "caution": "The crystal's structure or ground state is in some doubt; see the notes after the results.", "values": {"energy_to_exchange_two_nearby_atoms_eV": 2.96}, "structure": {"cell": {"a": 7.104, "b": 10.273, "c": 6.686}, "sites": [["La", "4c", 0.0429, 0.25, 0.1433], ["La", "8d", 0.1615, 0.0695, 0.6754], ["Ni", "4c", 0.379, 0.25, 0.9331]], "relaxed_in": "r²SCAN", "starting_structure": "a calculated one from the Materials Project"}, "ground_state": {"method": "r²SCAN", "program": "dft", "energy_above_hull_meV_per_atom": 0, "magnetic_order": "ferromagnetic", "kind_of_order_is_decided_in_this_method": false}, "notes_on_the_results": {"notes": ["The cheapest pair that stays exchanged is La1–Ni (4.03 Å), whose exchange takes 2.96 eV.", "The mean distance to the atoms that were nearest to each site goes from 2.92 to 2.57 Å with Ni on La1's site (2 Ni) and from 2.90 to 3.23 Å with La on Ni's site (6 La, which end at 3.00 to 3.44 Å). The distances that shorten by 0.4 Å or more, to under 3.6 Å, are 1 La–Ni from 3.83 to 2.59 Å, 2 La–Ni from 4.10 to 3.31 Å and 1 Ni–Ni from 3.06 to 2.53 Å. In all, 1 Ni and 1 La move by 0.6 to 1.1 Å.", "It changes the crystal's net moment by −1.58 μB.", "A learned potential (PET-OMat) gave DFT its first guess, and found no other low minimum by pushing the atoms around this pair, leaving aside any in which it goes back. La2–Ni (2.97 Å), La2–Ni (2.83 Å), La1–Ni (3.06 Å), La1–Ni (2.77 Å) and La2–Ni (3.67 Å) don't count, since on relaxing one of the two atoms goes back to its own site. But the exchange of La2–Ni (2.97 Å) then leaves another defect, with an atom of Ni 2.8 Å from the nearest Ni site. That takes only about 0.8 eV, on the relaxation's k-points and with no further check, so the crystal may disorder more easily than its swap suggests.", "The remaining notes are on the crystal's structure and ground state.", "The magnetic order is undecided, since the lowest states are too close to rank with confidence. DFT often gives a metal weak moments that the real one lacks, so this one's may not be real."]}, "run_times": {"this_property": ["The learned potential PET-OMat, relaxations of a supercell with an antisite pair, 2 runs (48 atoms): 32 s (4 defect positions) and 57 s (2 defect positions) on 16 vCPUs (AMD EPYC).", "r²SCAN relaxation in a fixed cell, 7 runs (48 atoms, 12 k-points, spin-polarised): from 7.4 min (5 steps) to 40 min (29 steps) on 16 vCPUs (AMD EPYC), summing to 2.6 h.", "r²SCAN single point, 27 runs (spin-polarised): from 4.6 min (48 atoms, 12 k-points) to 40 min (48 atoms, 90 k-points) on 16 vCPUs (AMD EPYC), summing to 3.9 h.", "r²SCAN single point (16 atoms, 36 k-points, spin-polarised): 1.9 min on 4 vCPUs (AMD EPYC).", "Together these used 105 vCPU-hours.", "Its runs, timed or not, include those on the perfect crystal."]}}